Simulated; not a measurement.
{"material": "amorphous Er₀.₅Si₀.₅O₁.₂₇N₀.₃₂ on monolayer MoS₂", "family": "amorphous insulators on monolayer channels", "design": {"channel": "MoS2", "host": "Er", "guest": "Si", "share": 0.5, "nitrogen": 0.2}, "what": "one cell of amorphous Er₀.₅Si₀.₅O₁.₂₇N₀.₃₂", "formula": "Er21N13O54Si21", "method": "Quenched from the melt with the learned potential PET-MAD, which also gave the vibrations, and relaxed with its cell in r²SCAN (our DFT code). The gap with vibrations is from one snapshot, so its difference from the gap at rest is noisy. A gap is at Γ. It passes over one filled level for every 20 anions, and up to as many empty ones that are spread over fewer than ten atoms. The optical permittivity is from r²SCAN in VASP.", "check_against_measurements": {"summary": "This method failed its check, against 20 barriers for holes by photoemission on MoS₂ and WS₂ of one or more layers. A change of insulator was 1.31 eV off (root mean square), where 0.5 was allowed and predicting no change gives 1.28. The values were 1.0 eV off, and the worst, one each of TiO₂ and ZnO, 2.5 eV. Three changes of channel on silica were 0.95 eV off, against 0.57. Six conduction edges by internal photoemission were from 0.4 eV too low to 1.4 eV too high. These figures are from before hydrogen was tethered to the anions in the melt. The channel's gap, which the barrier for electrons subtracts, is unchecked, as are the density, the permittivity and the bonds.", "properties": {}}, "known_limit": "Where our DFT code holds a lanthanide's 4f shell in the core, it uses pslibrary's PAW files with an added f projector. That projector was set by agreement with VASP, so a repeat in VASP isn't wholly independent.", "caveats": ["The learned potential treated Er as Y. DFT has Er with its 4f shell in the core, so the edges leave out any 4f levels.", "By our own rule, a cell is partly crystallised if its cations' strongest Bragg peak is over half a perfect crystal's. Glassy ones have 0.15 to 0.4 of it, and some lie between.", "The hybrid's gaps of these glasses can miss those of real films by about 2 eV either way. Silica's is 9.9 eV against a measured 8.9 (Afanas'ev and Stesmans, 2000)."], "quench_ps": 14.1, "partly_crystallised": false, "density_g_cm3": 5.914, "optical_permittivity_zz": 3.345, "gap_ev": {"r2scan": 4.101, "hse06": 5.012, "dielectric_dependent_pbe0": 6.175, "dielectric_dependent_pbe0_with_vibrations": 5.949}, "cations": {"Er": {"anions_around": 6.619, "median_bond_angstrom": 2.298}, "Si": {"anions_around": 4.0, "median_bond_angstrom": 1.663}}, "largest_force_left_ev_angstrom": 0.037, "structure_from_learned_potential": {"lattice_angstrom": [[11.397, 0.0, 0.0], [0.0, 11.397, 0.0], [0.0, 0.0, 11.397]], "sites_fractional": [["Er", 0.3034, 0.206, 0.2963], ["O", 0.7903, 0.4046, 0.4111], ["Er", 0.5301, 0.1706, 0.5085], ["O", 0.1384, 0.5857, 0.2593], ["O", 0.5844, 0.488, 0.0378], ["O", 0.4079, 0.6321, 0.3216], ["O", 0.84, 0.5486, 0.7394], ["O", 0.3641, 0.551, 0.7403], ["O", 0.6191, 0.4634, 0.8099], ["Er", 0.3373, 0.188, 0.9832], ["O", 0.0555, 0.7749, 0.3845], ["O", 0.7104, 0.8969, 0.0227], ["O", 0.8527, 0.0424, 0.6172], ["O", 0.4452, 0.0429, 0.6368], ["Er", 0.1017, 0.5775, 0.4383], ["Er", 0.2109, 0.8806, 0.4374], ["O", 0.1507, 0.6504, 0.0323], ["O", 0.4853, 0.1611, 0.1006], ["Er", 0.4955, 0.4702, 0.2828], ["Er", 0.531, 0.4942, 0.6168], ["Si", 0.7577, 0.3039, 0.5063], ["O", 0.0204, 0.9285, 0.5329], ["O", 0.7639, 0.599, 0.5362], ["O", 0.5083, 0.6932, 0.9762], ["O", 0.2786, 0.0581, 0.1356], ["O", 0.1059, 0.2207, 0.2501], ["O", 0.3322, 0.3743, 0.2088], ["Er", 0.6483, 0.7698, 0.4669], ["O", 0.8639, 0.2762, 0.5959], ["Si", 0.454, 0.8199, 0.9404], ["O", 0.8648, 0.8275, 0.1594], ["O", 0.4533, 0.0854, 0.8613], ["N", 0.1526, 0.2781, 0.0193], ["O", 0.6469, 0.3303, 0.5943], ["Si", 0.1197, 0.2724, 0.873], ["Si", 0.5482, 0.3962, 0.9253], ["Si", 0.7851, 0.5463, 0.3955], ["O", 0.6919, 0.1173, 0.1752], ["O", 0.4068, 0.8451, 0.4062], ["O", 0.6462, 0.8783, 0.2563], ["O", 0.6204, 0.2754, 0.9466], ["Si", 0.3958, 0.7009, 0.4428], ["O", 0.904, 0.8949, 0.8535], ["Er", 0.804, 0.2263, 0.7903], ["Si", 0.177, 0.9534, 0.1359], ["N", 0.9907, 0.2601, 0.8102], ["O", 0.7322, 0.8346, 0.6444], ["O", 0.2403, 0.8564, 0.2258], ["N", 0.9605, 0.7226, 0.5973], ["Si", 0.6258, 0.6261, 0.0175], ["Er", 0.3411, 0.7424, 0.7038], ["N", 0.1221, 0.883, 0.0128], ["Si", 0.5684, 0.1865, 0.2153], ["Si", 0.0599, 0.0901, 0.3049], ["Er", 0.7605, 0.0294, 0.3437], ["N", 0.4471, 0.3996, 0.4608], ["O", 0.3196, 0.2092, 0.5015], ["Si", 0.8874, 0.5955, 0.6146], ["Si", 0.5113, 0.0036, 0.758], ["O", 0.9055, 0.6016, 0.3508], ["Er", 0.0461, 0.7403, 0.1906], ["N", 0.0462, 0.9917, 0.1962], ["O", 0.0739, 0.1364, 0.5997], ["Si", 0.9692, 0.0681, 0.5326], ["Si", 0.1784, 0.7608, 0.947], ["N", 0.4909, 0.6814, 0.5566], ["N", 0.7327, 0.6392, 0.9184], ["O", 0.3189, 0.7811, 0.9168], ["Si", 0.7228, 0.9768, 0.6281], ["Er", 0.037, 0.8571, 0.7257], ["O", 0.9343, 0.186, 0.1074], ["O", 0.7947, 0.1273, 0.9518], ["Er", 0.7778, 0.294, 0.0785], ["O", 0.8292, 0.8496, 0.4199], ["O", 0.1831, 0.0609, 0.379], ["O", 0.4734, 0.912, 0.0454], ["Er", 0.7303, 0.8194, 0.8374], ["Er", 0.4374, 0.9347, 0.2319], ["Si", 0.7583, 0.5134, 0.8502], ["Er", 0.2599, 0.0955, 0.6585], ["Er", 0.6139, 0.0699, 0.982], ["Er", 0.9213, 0.9885, 0.0273], ["O", 0.2153, 0.1697, 0.8266], ["O", 0.6146, 0.3212, 0.2173], ["N", 0.6589, 0.0392, 0.7482], ["Si", 0.9501, 0.8091, 0.477], ["Er", 0.0422, 0.3324, 0.6367], ["O", 0.1839, 0.3947, 0.804], ["N", 0.4025, 0.3776, 0.9092], ["Si", 0.7231, 0.8203, 0.147], ["N", 0.5026, 0.8589, 0.8039], ["N", 0.4885, 0.1181, 0.3218], ["O", 0.2274, 0.9062, 0.6449], ["O", 0.6692, 0.6882, 0.1374], ["Er", 0.1896, 0.4772, 0.1176], ["O", 0.9757, 0.4958, 0.5672], ["O", 0.0049, 0.4043, 0.1443], ["O", 0.8107, 0.3997, 0.9147], ["O", 0.71, 0.1937, 0.4312], ["Si", 0.0455, 0.2711, 0.1244], ["O", 0.1971, 0.4084, 0.5166], ["O", 0.2613, 0.6941, 0.5033], ["Si", 0.3262, 0.4223, 0.7905], ["Si", 0.3274, 0.3523, 0.5296], ["O", 0.6485, 0.9846, 0.5044], ["O", 0.3664, 0.341, 0.6732], ["O", 0.6581, 0.5884, 0.3496], ["O", 0.1429, 0.7315, 0.811], ["N", 0.9418, 0.1013, 0.3933]]}, "structure_after_r2scan": {"lattice_angstrom": [[11.334, -0.11, 0.156], [-0.11, 11.296, 0.138], [0.156, 0.138, 11.296]], "sites_fractional": [["Er", 0.3017, 0.2024, 0.2953], ["O", 0.7883, 0.4165, 0.4028], ["Er", 0.5318, 0.1812, 0.5039], ["O", 0.1111, 0.5604, 0.265], ["O", 0.5676, 0.5048, 0.0334], ["O", 0.3606, 0.6056, 0.3535], ["O", 0.8274, 0.5271, 0.7109], ["O", 0.3721, 0.5497, 0.7419], ["O", 0.6186, 0.4655, 0.8118], ["Er", 0.3354, 0.1825, 0.985], ["O", 0.0522, 0.7577, 0.4003], ["O", 0.7161, 0.9065, 0.0183], ["O", 0.8476, 0.0482, 0.6251], ["O", 0.4452, 0.0653, 0.6406], ["Er", 0.1566, 0.5718, 0.4367], ["Er", 0.2094, 0.8782, 0.4337], ["O", 0.124, 0.6443, 0.0441], ["O", 0.4827, 0.1556, 0.1037], ["Er", 0.4845, 0.4719, 0.2821], ["Er", 0.5356, 0.4906, 0.618], ["Si", 0.7622, 0.311, 0.5002], ["O", 0.022, 0.9329, 0.5387], ["O", 0.7835, 0.6172, 0.5066], ["O", 0.5557, 0.7235, 0.9275], ["O", 0.2775, 0.0594, 0.1418], ["O", 0.1051, 0.216, 0.2465], ["O", 0.319, 0.3794, 0.2148], ["Er", 0.6478, 0.7799, 0.4677], ["O", 0.874, 0.285, 0.5819], ["Si", 0.4483, 0.8201, 0.9411], ["O", 0.8594, 0.8319, 0.1563], ["O", 0.4601, 0.1, 0.8694], ["N", 0.1509, 0.2734, 0.0153], ["O", 0.6549, 0.3303, 0.5978], ["Si", 0.1226, 0.2685, 0.8672], ["Si", 0.5455, 0.3988, 0.9317], ["Si", 0.7694, 0.5556, 0.3717], ["O", 0.6928, 0.1281, 0.175], ["O", 0.4188, 0.8355, 0.398], ["O", 0.6468, 0.884, 0.2588], ["O", 0.6219, 0.2838, 0.9628], ["Si", 0.3978, 0.6987, 0.4531], ["O", 0.915, 0.8946, 0.857], ["Er", 0.8118, 0.2252, 0.7819], ["Si", 0.18, 0.9447, 0.1443], ["N", 0.9953, 0.2593, 0.802], ["O", 0.719, 0.8327, 0.6496], ["O", 0.2538, 0.8575, 0.2364], ["N", 0.9484, 0.734, 0.6218], ["Si", 0.6361, 0.6321, 0.0046], ["Er", 0.3383, 0.7407, 0.7057], ["N", 0.1361, 0.8844, 0.0148], ["Si", 0.5659, 0.1922, 0.2144], ["Si", 0.0596, 0.0834, 0.3081], ["Er", 0.762, 0.0373, 0.3429], ["N", 0.4617, 0.3916, 0.4613], ["O", 0.3186, 0.2081, 0.4987], ["Si", 0.8934, 0.598, 0.6008], ["Si", 0.4985, 0.0128, 0.7632], ["O", 0.8638, 0.6111, 0.2801], ["Er", 0.0077, 0.7131, 0.2089], ["N", 0.0481, 0.9769, 0.2081], ["O", 0.0736, 0.1449, 0.5969], ["Si", 0.9673, 0.0725, 0.5369], ["Si", 0.1864, 0.7533, 0.9665], ["N", 0.4969, 0.6774, 0.559], ["N", 0.759, 0.6295, 0.9179], ["O", 0.3316, 0.7375, 0.9749], ["Si", 0.7157, 0.977, 0.6337], ["Er", 0.0521, 0.8525, 0.735], ["O", 0.9347, 0.1613, 0.1088], ["O", 0.7988, 0.1334, 0.9461], ["Er", 0.793, 0.2895, 0.071], ["O", 0.834, 0.8539, 0.4246], ["O", 0.1829, 0.0605, 0.3833], ["O", 0.4798, 0.9098, 0.0451], ["Er", 0.7449, 0.8179, 0.8408], ["Er", 0.4391, 0.9434, 0.229], ["Si", 0.7632, 0.5061, 0.8402], ["Er", 0.2551, 0.0945, 0.6526], ["Er", 0.6178, 0.0775, 0.9805], ["Er", 0.9282, 0.9803, 0.0309], ["O", 0.2182, 0.1647, 0.8246], ["O", 0.6024, 0.3308, 0.217], ["N", 0.6515, 0.0273, 0.7597], ["Si", 0.9496, 0.8128, 0.4915], ["Er", 0.0457, 0.3398, 0.6297], ["O", 0.1882, 0.3936, 0.7992], ["N", 0.4012, 0.3717, 0.9127], ["Si", 0.7172, 0.8277, 0.1445], ["N", 0.4427, 0.8761, 0.8015], ["N", 0.4861, 0.1206, 0.3254], ["O", 0.2258, 0.9095, 0.6384], ["O", 0.6554, 0.6977, 0.1286], ["Er", 0.1709, 0.4698, 0.1193], ["O", 0.9974, 0.5154, 0.5494], ["O", 0.981, 0.3824, 0.1291], ["O", 0.816, 0.3898, 0.9], ["O", 0.7136, 0.2004, 0.4263], ["Si", 0.0418, 0.2546, 0.1196], ["O", 0.2099, 0.4071, 0.5236], ["O", 0.2647, 0.7081, 0.5249], ["Si", 0.3319, 0.419, 0.7917], ["Si", 0.3381, 0.3474, 0.5311], ["O", 0.6493, 0.9897, 0.5066], ["O", 0.3775, 0.3404, 0.6738], ["O", 0.6334, 0.5904, 0.3526], ["O", 0.1688, 0.7363, 0.8228], ["N", 0.9401, 0.102, 0.3959]]}, "run_times": ["r²SCAN and HSE06 on the channel in our DFT code, 2 runs (3 to 12 atoms): 8 to 30 s each on 16 vCPUs (AMD EPYC, Intel Xeon).", "melt, quench and vibrations of the glass with PET-MAD, 6 runs (109 atoms): 1,514 to 2,383 s each on 4 vCPUs (AMD EPYC).", "r²SCAN relaxation of the glass in our DFT code, 6 runs (109 atoms): 130 to 353 s each on 16 vCPUs (AMD EPYC).", "levels of the glass in our DFT code, once with HSE06 and twice with dielectric-dependent PBE0, 6 runs (109 atoms): 195 to 494 s each on 16 vCPUs (AMD EPYC).", "melt and quench of the film with PET-MAD, 16 runs (131 atoms): 1,074 to 2,327 s each on 4 vCPUs (AMD EPYC, Intel Xeon).", "relaxation of the sheet on the film with PET-MAD and D3, 16 runs (167 atoms): 267 to 628 s each on 4 vCPUs (AMD EPYC, Intel Xeon).", "r²SCAN+rVV10 relaxation of the stack in our DFT code, 16 runs (167 atoms): 68 to 155 s each on 16 vCPUs (AMD EPYC, Intel Xeon)."]}